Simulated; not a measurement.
{"formula": "Mg4ZnO5", "space_group": "C2/m", "property": "point defect", "of": {"defect": "Al on Mg's site", "site": ["Mg", "4i", 0.2017, 0, 0.7996]}, "method": {"name": "HSE06 supercell at one k-point, with the atoms held where r²SCAN left them after a search in PBEsol, and corrected for its size", "program": "VASP 6.6.1, with our DFT code for the band gap and the permittivities, and pydefect 0.10.1 for the correction", "known_error": "Twenty donors' levels were 0.13 eV from measured ones on average, but the eight deeper than 0.1 eV were 0.3 off and the worst 1.2."}, "notes": ["Charges from +1 to −1 were calculated, in a supercell of 100 atoms whose images lie 9.9 Å apart. There, at one mean-value k-point, away from Γ, VASP relaxed twelve defect structures with PBEsol, and then, with r²SCAN, the best at each charge that the defect held. A relaxation stops, often at its first step in the second functional, once it is predicted to gain under 4 meV more in the first or 8 meV in the second, and that gain is counted. One that runs out of steps may have up to 50 meV left. The size correction (after Kumagai and Oba) uses a static permittivity of 11.5 to 12.3 by axis. Of two sites it is on the one that is lowest at a charge of +1, by 0.04 eV in PBEsol. Its other charges were started only there, and on another site its levels may differ.", "Only the nearest neighbours are listed, so longer bonds may be left out.", "The remaining notes are on the crystal's structure and ground state.", "The gap in r²SCAN is typically 20 to 30% too narrow, by our tests."], "caution": "Some of these results are doubtful; see the notes after them.", "values": {"host_band_gap_eV": 5.4, "stable_charges": [1, 0], "transition_levels": [{"charges": "+1/0", "above_valence_band_eV": 5.36, "below_conduction_band_eV": 0.04, "kind": "shallow donor"}]}, "structure": {"cell": {"a": 9.89, "b": 2.984, "c": 7.304, "beta": 119.53}, "sites": [["Mg", "4i", 0.2017, 0, 0.7996], ["Mg", "4i", 0.4016, 0, 0.602], ["Zn", "2a", 0, 0, 0], ["O", "2c", 0, 0, 0.5], ["O", "4i", 0.2013, 0, 0.303], ["O", "4i", 0.3974, 0, 0.1022]], "relaxed_in": "r²SCAN", "starting_structure": "a calculated one from the Alexandria database"}, "ground_state": {"method": "r²SCAN", "program": "our DFT code", "energy_above_hull_meV_per_atom": 18, "magnetic_order": "none"}, "notes_on_the_results": {"notes": ["VASP then ran HSE06 on two of the defect's structures and on the perfect cell, with the atoms held. Those are the states that were stable in r²SCAN or might become so, and the hybrid hasn't tested any other charge. The valence-band top is the perfect cell's highest level, moved by r²SCAN's step from its k-point to the true top, and the gap of 5.4 eV is HSE06's by our DFT code.", "As the Fermi level rises through the gap, the defect's charge goes from +1 to 0. (+1/0) is shallow: no deeper state of its electron was found, and a hydrogen-like model with a calculated band mass of 0.35 free-electron masses binds it by roughly 0.035 eV. No negative state was found to be stable in the gap.", "Counting from the valence-band top, the study from r²SCAN's energies, in the same gap, has (+1/0) shallow, about 0.035 eV from the conduction-band bottom by a hydrogen-like model.", "At a charge of +1, it has 6 O at 1.94 to 1.99 Å, where Mg had 6 O at 2.10 Å.", "In HSE06 some of the charge is in a band at a charge of 0, so that state is left out.", "At a charge of −1 the extra electrons spread widely from each of the search's usual starting structures that settled in PBEsol, whose conduction band lies too low. So four distorted starting structures were relaxed again at a k-point where that band lies 1.10 eV higher. The lowest structure that kept those electrons localised was relaxed in r²SCAN at the usual k-point, but gave no such state there. A DX centre isn't ruled out.", "These further numbers aren't settled. A state at a charge of 0 isn't counted, since some of the charge is in a band. If it is counted, then by HSE06's own states, at +1 and 0, (+1/0) lies 0.21 eV inside the conduction band. The energy of so spread an electron depends on the cell. At its one k-point, the perfect crystal's lowest empty level lies 0.59 eV above the conduction-band bottom, and the electron gains up to 0.14 eV by exchange with itself.", "A shallow level's depth isn't the hybrid's own, since the model takes its mass and permittivity from the study in r²SCAN. HSE06 often makes so wide a gap too narrow, by a few tenths of an eV or, in the widest, by over 2 eV, so levels may lie further from one edge or both than is given, and one just inside the true gap may be missed."]}, "run_times": {"this_property": ["Our DFT code, r²SCAN single point (10 atoms, 108 k-points): 5 s on 4 vCPUs (Intel Xeon 6975P-C).", "Our DFT code, HSE06 single point with band energies (10 atoms, 81 k-points, bands at 4 k-points): 25 s on 16 vCPUs (AMD EPYC).", "Our DFT code, r²SCAN single point with band energies (10 atoms, 225 k-points, bands at 4 k-points): 6 s on 4 vCPUs (AMD EPYC 9R45).", "Our DFT code, r²SCAN DFPT Γ-point phonons, permittivity and Born charges with their ground state (10 atoms, 108 k-points, further k-points of its own for the field's response): 68 s on 4 vCPUs (Intel Xeon Platinum 8488C).", "pydefect, finite-size charge corrections, 16 runs: 2 to 4 s each on 4 vCPUs (AMD EPYC), summing to 44 s.", "Its runs, timed or not, include those on the perfect crystal, and the semilocal search for the defect's structures."]}}